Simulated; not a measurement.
{"formula": "(NH4)2Cu(PO3F)2·2H2O", "space_group": "C2/m", "property": "a calculation that gave no result", "of": {"calculation": "magnetocrystalline anisotropy", "settings": {"functional": "r2SCAN", "self-consistent": false}}, "method": {"name": "magnetocrystalline anisotropy, for the crystal as relaxed in r²SCAN+U+rVV10 (U = 3 eV on Cu)", "program": "dft"}, "notes": ["The remaining notes are on the crystal's structure and ground state.", "In our tests on ten oxides and oxychlorides of divalent Cu, the gap in r²SCAN with a U missed measured ones by 0.4 eV on average, and was from 1.0 too narrow to 0.4 too wide.", "r²SCAN+U+rVV10 can choose the wrong magnetic order, or give one to a crystal that really has none."], "structure": {"cell": {"a": 13.253, "b": 5.183, "c": 7.374, "beta": 114.52}, "sites": [["N", "4i", 0.3325, 0, 0.2267], ["H", "4i", 0.2476, 0, 0.1775], ["H", "4i", 0.3689, 0, 0.3817], ["H", "8j", 0.0247, 0.1507, 0.3568], ["H", "8j", 0.1427, 0.3418, 0.8269], ["Cu", "2a", 0, 0, 0], ["P", "4i", 0.3667, 0, 0.7749], ["O", "4i", 0.0203, 0, 0.7063], ["O", "4i", 0.4285, 0, 0.6428], ["O", "8j", 0.1207, 0.2579, 0.1018], ["F", "4i", 0.2387, 0, 0.6276]], "relaxed_in": "r²SCAN+U+rVV10 (U = 3 eV on Cu)", "starting_structure": "a measured one from the Crystallography Open Database"}, "ground_state": {"method": "r²SCAN+U+rVV10", "program": "dft", "energy_above_hull_meV_per_atom": 10, "magnetic_order": "antiferromagnetic"}, "notes_on_the_results": {"notes": ["The anisotropy is not settled, since second variation couldn't be solved, and self-consistent runs alone aren't made for an order of so low a symmetry. The finest k-mesh has 36 points, with a smearing of 0.05 eV."]}, "run_times": {"this_calculation": ["r²SCAN single point with force-theorem magnetic anisotropy, stopped by an error (54 atoms, 36 k-points, spin-polarised): 94 s on 16 vCPUs (AMD EPYC).", "r²SCAN single point (54 atoms, 36 k-points, spin-polarised): 30 s on 16 vCPUs (AMD EPYC).", "pymatgen, Ewald sums of magnetic dipoles: 1 s on 4 vCPUs (AMD EPYC).", "Together these used 33 vCPU-minutes."]}}